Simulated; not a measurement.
{"material": "amorphous Si₁₂Se₈₈", "nominal_atomic_percent": {"Se": 88.0, "Si": 12.0}, "how_its_cells_were_made": "A learned potential (a NEP) cooled 6 melts of about 100 atoms (starting temperature 1200 K) at 0.7 K/ps, under 0.3 GPa, and another, PET-MAD, annealed them. VASP, in r²SCAN+rVV10 without spin, then relaxed each glass's atoms and volume at 0 K. The melts were cooled under a load, which was chosen to bring six trial glasses near their measured densities. So fast a quench leaves more disorder than a real glass has, and the composition may really crystallise or unmix.", "cell": "Number 4 of 6. One cell's values scatter about the glass's.", "atoms_in_the_cell": {"Se": 88, "Si": 12}, "structure": {"method": "A learned potential's quench, last relaxed in r²SCAN+rVV10 by our DFT code.", "cubic_cell_side_angstrom": 14.501, "positions_angstrom": {"Se": [[12.49, 13.61, 8.02], [5.69, 13.95, 5.35], [3.42, 2.87, 8.92], [13.52, 7.21, 4.58], [8.72, 1.28, 4.47], [3.17, 5.2, 8.58], [14.27, 12.44, 0.98], [4.41, 1.23, 12.59], [1.6, 11.94, 8.1], [13.96, 6.12, 10.07], [11.36, 0.1, 9.87], [4.36, 10.55, 0.09], [1.93, 0.07, 10.07], [3.78, 14.2, 14.24], [8.96, 5.29, 11.43], [5.96, 9.54, 13.25], [2.3, 8.27, 2.45], [0.84, 5.12, 1.1], [13.28, 1.49, 5.14], [8.53, 12.24, 9.81], [13.21, 10.99, 6.09], [9.1, 8.35, 12.92], [12.63, 6.85, 13.68], [8.54, 9.31, 7.11], [8.13, 5.87, 9.25], [3.06, 12.11, 13.37], [13.29, 1.6, 0.56], [3.27, 12.85, 3.04], [13.08, 6.23, 6.74], [7.33, 3.81, 14.05], [10.44, 3.65, 6.53], [7.57, 7.11, 1.39], [9.1, 13.29, 13.57], [12.05, 3.43, 12.14], [7.0, 3.01, 9.15], [7.04, 13.21, 2.22], [12.1, 12.54, 12.54], [2.68, 1.84, 4.05], [14.3, 14.26, 3.88], [10.81, 6.0, 7.11], [1.42, 7.8, 12.88], [1.2, 3.34, 11.98], [10.07, 10.3, 3.91], [11.2, 8.12, 9.91], [11.57, 0.3, 6.21], [1.94, 8.3, 7.72], [8.41, 10.94, 5.44], [4.18, 9.73, 10.64], [11.85, 11.76, 4.38], [6.49, 3.43, 6.91], [6.52, 8.71, 2.78], [6.08, 0.74, 9.32], [9.08, 0.11, 9.36], [13.1, 9.33, 10.75], [0.65, 10.29, 4.83], [6.26, 7.21, 9.7], [4.29, 5.32, 2.64], [4.41, 5.96, 10.43], [1.99, 9.35, 9.85], [14.08, 12.19, 11.34], [4.8, 11.98, 10.29], [0.07, 8.69, 1.8], [6.55, 11.78, 8.68], [4.2, 10.61, 5.9], [8.01, 7.35, 5.87], [5.12, 4.47, 13.71], [2.04, 13.69, 6.53], [14.01, 2.79, 8.91], [7.18, 1.92, 1.05], [10.35, 6.46, 3.61], [10.9, 14.03, 2.12], [1.47, 5.27, 4.86], [6.5, 0.62, 11.61], [12.52, 11.26, 14.45], [9.37, 9.26, 10.69], [8.2, 10.25, 13.9], [10.43, 3.39, 1.73], [4.59, 1.81, 2.55], [4.66, 6.35, 0.51], [9.84, 7.66, 1.62], [7.53, 4.51, 3.88], [3.3, 3.76, 5.25], [9.87, 1.01, 13.31], [5.97, 7.64, 4.82], [10.22, 3.4, 10.66], [12.46, 5.59, 3.24], [6.88, 13.3, 14.3], [0.83, 14.07, 12.09]], "Si": [[2.06, 10.29, 6.61], [0.17, 7.1, 0.17], [5.16, 14.17, 3.13], [1.48, 2.31, 9.96], [13.16, 14.25, 1.91], [13.89, 7.51, 11.89], [11.02, 1.37, 0.78], [13.83, 4.0, 10.83], [3.74, 12.75, 5.29], [2.13, 6.0, 2.78], [8.37, 3.27, 5.61], [8.47, 2.77, 2.73]]}}, "density": {"method": "The volume that VASP's r²SCAN+rVV10 gave after the learned potential's quench.", "known_error": "It was about 4% under the measured density in 32 chalcogenide glasses and films.", "g_per_cm3": 3.97}, "thermal_conductivity": {"method": "Calculated by the harmonic theory of Allen and Feldman, in r²SCAN+rVV10 without spin, by our plane-wave PAW DFT code. That relaxed the cell's atoms again at its volume, to 0.003 eV/Å, and found its force constants by perturbation theory, at 300 eV and Γ. They were interpolated to 4×4×4 wavevectors, with the long-ranged forces of the Born charges. A mode's diffusivity sums its couplings to the others by the heat flux, and we gave that sum's delta function a Gaussian's standard deviation of 0.38 meV, which is four spacings of the lower half of the modes. The modes have Bose–Einstein statistics, and the structure is frozen at every temperature. Anharmonicity, the long free paths of sound waves, any electrons' heat and a film's interfaces are left out.", "known_error": "It usually reads low, and it failed its check on changes. For about 35 chalcogenide glasses and films at room temperature, it gave a median of about 0.75 of the measured value, and 0.6 to 1.15 for eight in ten. Most bulk selenides read about 0.7, as did Ge₂Sb₂Te₅, the best-measured film, while one laboratory's films and two Te-rich glasses mostly read high. It followed the changes among bulk Ge–Ga–Se glasses, but among like tellurides it did worse than assuming none. Other temperatures are unchecked, and many such glasses soften or crystallise below 600 K.", "cautions": ["Some of these results are doubtful; see the notes after them."], "at_300_k_w_per_m_k": 0.138, "along_x_y_and_z_at_300_k_w_per_m_k": [0.146, 0.139, 0.129], "by_temperature_w_per_m_k": {"100 K": 0.127, "150 K": 0.133, "200 K": 0.136, "250 K": 0.137, "300 K": 0.138, "400 K": 0.139, "500 K": 0.139, "600 K": 0.14}, "notes_on_the_results": {"cautions": ["In this cell, some interpolated modes away from Γ are imaginary, and are left out."]}}, "dielectric_response": {"method": "Perturbation theory in r²SCAN+rVV10 by our DFT code, on one shifted k-point, with the ions' part from the harmonic modes at Γ. One soft mode can dominate that part in a cell.", "known_error": "These weren't checked against measurements, and defect levels in a quenched cell's gap can inflate them. In 99 chalcogenide cells the electronic constant was a median 6% above that of a method in VASP, and the static one 9%.", "electronic_dielectric_constant": 6.54, "static_dielectric_constant": 8.09, "mean_born_charges_e": {"Se": -0.32, "Si": 2.33}}, "run_times": ["r²SCAN+rVV10 relaxation, perturbation theory with a field and Allen–Feldman sums in our DFT code (100 atoms): 1,212 s on 16 vCPUs (AMD EPYC)."]}